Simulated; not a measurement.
{"formula": "Ti3Fe4Al", "space_group": "P4/mmm", "property": "orbital make-up of the electronic states", "method": {"name": "r²SCAN, with Löwdin's projections of the states", "program": "our DFT code", "known_error": "In our tests on 61 crystals, our DFT code and VASP agreed within 0.05 eV on a centre and 1 point on a share nine times in ten, but another choice of orbitals often changes a share by 10 to 60% of itself, and typically moves a centre by 0.1 eV, or by 0.3 for an early metal's d and 0.7 for a metal's p."}, "notes": ["Our DFT code projects the states on free atoms' orbitals, made orthogonal by Löwdin's method, and our own script averages over energy, so counts and shares are approximate.", "A shell's centre is the mean energy of the middle 80% of its filled states, over all its element's atoms, and its marks are the means around their 10% and 90% points. Its count includes its share of the bonds, so a formally empty shell has one too.", "Energies are from the Fermi level, and states are counted down to −12 eV, or −17 for Ti 3d and Al 3p. A shell may have gaps between its marks, so its centre is a mean and needn't be a level. Weight in a distant band can pull a mark far out, and the centre too.", "Densities of states are of both spins, and are converged to about 5%, except beside narrow peaks and in dips. Those at the Fermi level are averaged over about 0.1 eV, so beside a steep edge they take in its tail.", "The rest of the states lies in shells that aren't named, such as most elements' outer s, or in no orbital, as between the atoms. Most metals' empty p shells aren't projected on, so their neighbours' counts and shares take in part of that weight.", "The remaining notes are on the crystal's structure and ground state.", "r²SCAN puts the magnetic metals Cr, Fe and Co too low in energy beside many of their compounds, so one that has been made can seem unstable, most of all where that element is among its competing phases."], "values": {"filled_shells": {"Ti 3d": {"electrons_per_atom": 2.9, "centre_eV": -1.96, "lower_mark_eV": -3.5, "upper_mark_eV": -0.7}, "Fe 3d": {"electrons_per_atom": 7.0, "centre_eV": -1.43, "lower_mark_eV": -2.9, "upper_mark_eV": -0.4}, "Al 3p": {"electrons_per_atom": 2.4, "centre_eV": -3.35, "lower_mark_eV": -6.7, "upper_mark_eV": -0.9}}, "states_at_the_fermi_level_per_eV_per_atom": 0.35, "mean_states_per_eV_per_atom_in_ranges_from_the_fermi_level": {"−1.5 to 0 eV": 1.72, "−0.3 to 0 eV": 0.98, "0 to 0.3 eV": 0.22, "0 to 1.5 eV": 0.52}, "shares_at_the_fermi_level_percent": {"Fe 3d": 54, "Ti 3d": 16, "Al 3p": 6, "the rest": 24}, "states_at_the_fermi_level_per_eV_per_atom_of_its_element": {"Ti 3d": 0.15, "Fe 3d": 0.37, "Al 3p": 0.17}}, "structure": {"cell": {"a": 2.919, "c": 11.601}, "sites": [["Ti", "1a", 0, 0, 0], ["Ti", "2g", 0, 0, 0.2564], ["Fe", "2h", 0.5, 0.5, 0.1252], ["Fe", "2h", 0.5, 0.5, 0.3755], ["Al", "1b", 0, 0, 0.5]], "relaxed_in": "r²SCAN", "starting_structure": "a calculated one from the Alexandria database"}, "ground_state": {"method": "r²SCAN", "program": "our DFT code", "energy_above_hull_meV_per_atom": 68, "magnetic_order": "none"}, "notes_on_the_results": {"notes": ["Within 1.5 eV of the Fermi level the density of states, per eV and atom and averaged over about 0.1 eV, is highest (2.11) at −1.00 eV. It stays above half of that from −2.23 to −0.18 eV, which reaches beyond those 1.5 eV. Within 1.5 eV of the Fermi level it is lowest (0.087) at +0.60 eV."]}, "run_times": {"this_property": ["Our DFT code, r²SCAN single point with density of states (8 atoms, 432 k-points, 2,904-point k-mesh for the density of states): 40 s on 4 vCPUs (AMD EPYC)."]}}